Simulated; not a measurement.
{"formula": "Rb2K2BeAs2", "space_group": "R-3m", "property": "relaxed structure and formation energy", "method": {"name": "r²SCAN+rVV10", "program": "dft"}, "notes": ["A learned potential took the relaxation's first steps, and DFT finished it. No distortion of lower symmetry was looked for, except any that an order of spins or orbitals brings, so the crystal may be unstable against one.", "The hull is built from a list of measured and predicted phases of these elements, in the same method. Most of those were relaxed by a learned potential and then loosely by DFT, which in a few left the potential's cell as it was.", "The formation energy is relative to bcc Rb, bcc K, hcp Be and grey As.", "Our list of phases has no other structure of this formula, so none was compared.", "The gap in r²SCAN+rVV10 is typically 20 to 30% too narrow, by our tests."], "values": {"formation_energy_eV_per_atom": -0.54, "energy_above_hull_meV_per_atom": 2, "cohesive_energy_eV_per_atom": 2.47, "band_gap_eV": 1.11, "gap_is_direct": false, "least_direct_gap_eV": 1.19, "density_g_per_cm3": 2.7, "volume_Å3_per_atom": 35.81, "magnetic_order": "none", "dimensions_of_bonding": 3, "is_polar": false, "nearest_neighbours_Å": {"Be–As": 2.07, "K–As": 3.44, "Rb–As": 3.49}, "neighbours": {"Rb": "4 As (1 at 3.49 and 3 at 3.53 Å) [RbAs₄ tetrahedron]", "K": "3 As at 3.44 Å and 3 Be at 3.46 Å", "Be": "2 As at 2.07 Å (180° apart)", "As": "1 Be at 2.07 Å, 3 K at 3.44 Å and 4 Rb (1 at 3.49 and 3 at 3.53 Å) [AsBeK₃Rb₄ cube]"}, "shortest_distances_of_other_pairs_Å": {"K–K": 3.91, "Rb–Rb": 3.96}, "lowest_mixture_of_other_formulas": [{"formula": "K4BeAs2", "space_group": "R-3m", "share_of_atoms": 0.5, "formation_energy_eV_per_atom": -0.552, "structure_is_from": "the Materials Project"}, {"formula": "Rb4BeAs2", "space_group": "R-3m", "share_of_atoms": 0.5, "formation_energy_eV_per_atom": -0.532, "structure_is_by_analogy": true}], "energy_above_that_mixture_meV_per_atom": 2}, "structure": {"cell": {"a": 5.701, "c": 26.713}, "sites": [["Rb", "6c", 0, 0, 0.2079], ["K", "6c", 0, 0, 0.373], ["Be", "3a", 0, 0, 0], ["As", "6c", 0, 0, 0.0774]], "relaxed_in": "r²SCAN+rVV10", "before_relaxation": {"source": "a calculated one from the Open Quantum Materials Database", "space_group": "R-3m", "cell": {"a": 5.784, "c": 26.998}, "sites": [["Rb", "6c", 0, 0, 0.2089], ["K", "6c", 0, 0, 0.3738], ["Be", "3a", 0, 0, 0], ["As", "6c", 0, 0, 0.0774]]}}, "notes_on_the_results": {"notes": ["No moments survive from a start with parallel spins.", "The band gap is indirect, from the zone-boundary point k = (0.5, 0, 0.5) to Γ. The least direct gap lies at Γ. Here k is in the reciprocal axes of the conventional cell."], "on_the_method": {"known_error": "On compounds with a large volume per atom in our tests, it missed measured formation enthalpies by 0.06 eV per atom and volumes by 1.7% on average. Its competing phases and elements may have used any of our builds. Put on one zero, their energies agreed within 0.13 meV per atom in nine of ten, but about one magnetic run in fifty ended in another state."}}, "run_times": {"relaxation_and_ground_state": ["The learned potential PET-MAD, first guess at the structure, which DFT may not use (7 atoms): 17 s on 4 vCPUs (AMD EPYC).", "r²SCAN+rVV10 single point (7 atoms, 32 k-points, spin-polarised): 13 s on 4 vCPUs (Intel Xeon).", "r²SCAN+rVV10 relaxation (7 atoms, 32 k-points, 6 steps): 14 s on 4 vCPUs (Intel Xeon).", "r²SCAN+rVV10 relaxation (7 atoms, 196 k-points, 2 steps): 5 s on 16 vCPUs (Intel Xeon).", "r²SCAN+rVV10 single point with band energies, 3 runs (7 atoms, 32 k-points): from 7 s (bands at 12 k-points) to 12 s (bands at 47 k-points) on 4 vCPUs (Intel Xeon), summing to 27 s.", "Together these used 6.1 vCPU-minutes."]}}